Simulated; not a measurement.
{"material": "amorphous Al₅₉Ge₄₁ oxide", "nominal_atomic_percent": {"Al": 21.81, "Ge": 15.16, "O": 63.03}, "how_its_cells_were_made": "The learned potential PET-MAD-S 1.6 cooled 6 melts of about 100 atoms (starting temperature 3200 to 3600 K) at 71 to 79 K/ps, with its pressure corrected to DFT's, to 45% of their starting temperature, and then to 300 K in a few ps. VASP, in r²SCAN+rVV10 without spin, then relaxed each glass's atoms and volume at 0 K. Springs kept the hot anions from pairing. So fast a quench leaves more disorder than a real glass has, and the composition may really crystallise or unmix.", "cells": 6, "density": {"method": "The volume that VASP's r²SCAN+rVV10 gave after the learned potential's quench.", "known_error": "It was 4% from the measured density (root mean square) in 45 oxide glasses and dense films.", "g_per_cm3": 3.77}, "thermal_conductivity": {"method": "Calculated by the harmonic theory of Allen and Feldman, in r²SCAN+rVV10 without spin, by our plane-wave PAW DFT code. That relaxed each cell's atoms again at its volume, to 0.003 eV/Å, and found its force constants by perturbation theory, at 500 eV and Γ. They were interpolated to 4×4×4 wavevectors, with the long-ranged forces of the Born charges. A mode's diffusivity sums its couplings to the others by the heat flux, and we gave that sum's delta function a Gaussian's standard deviation of 1.4 meV, which is four spacings of the lower half of the modes. The modes have Bose–Einstein statistics, and the structure is frozen at every temperature. Anharmonicity, the long free paths of sound waves, any electrons' heat and a film's interfaces are left out.", "known_error": "It usually reads low, and it failed its check on films. For about 55 bulk oxide glasses at room temperature, it gave a median 0.8 of the measured value, and 0.65 to 1.1 for eight in ten. About a quarter of those were measured as diffusivities, which we multiplied by our own heat capacities. For 19 oxide and nitride films the median was 0.8 too, but that range was 0.5 to 1.6, and it predicted the changes between one laboratory's films no better than assuming none. In–Zn and In–Ga–Zn oxides read 0.45 to 0.75, and no oxide of Hf or Zr could be checked. Other temperatures are nearly unchecked, and the cold values can be much lower still, as Si₃N₄'s was at 100 K.", "numerical_tests": "In tests on three to fourteen oxide cells each, other k-points, a higher cutoff or HSE06 moved the value at 300 K by under 2%. Twice the atoms moved Al₂O₃'s by 2%, and SiO₂'s by −1 ± 8%. VASP's force constants, with our own sum, agreed within 3% in two cells.", "cautions": ["Some of these results are doubtful; see the notes after them."], "at_300_k_w_per_m_k": 0.97, "its_standard_error_over_the_cells": 0.02, "by_cell_at_300_k_w_per_m_k": {"1": 0.896, "2": 0.976, "3": 0.95, "4": 1.0, "5": 1.05, "6": 0.942}, "thermal_diffusivity_at_300_k_mm2_per_s": 0.415, "by_temperature_w_per_m_k": {"100 K": 0.444, "150 K": 0.643, "200 K": 0.788, "250 K": 0.893, "300 K": 0.97, "400 K": 1.07, "500 K": 1.13, "600 K": 1.16}, "notes_on_the_results": {"cautions": ["In cell 1, some interpolated modes away from Γ are imaginary, and are left out.", "In cell 1, halving or doubling the Gaussian changes the value at 100 K by 19%."]}}, "minimum_thermal_conductivity": {"method": "Cahill and Pohl's formula, for comparison, with the speeds of sound from Voigt's averages of VASP's r²SCAN+rVV10 elastic constants. For those a learned potential proposed how the ions follow a strain.", "known_error": "For about 75 oxides and nitrides, the value at 300 K was a median 1.0 times the measured one, and 0.7 to 1.6 for eight in ten. Such cells' Young's moduli average about a fifth under the measured ones, so the speeds are probably a tenth low.", "longitudinal_and_transverse_speeds_km_per_s": [6.19, 3.48], "at_300_k_w_per_m_k": 1.2, "at_high_temperature_w_per_m_k": 1.4}, "thermodynamics": {"method": "Our harmonic sums over the same r²SCAN+rVV10 modes of our DFT code, at constant volume.", "known_error": "They weren't checked against measurements. They leave out anharmonicity, expansion, the glass transition and the configurational entropy.", "heat_capacity_j_per_g_k": {"100 K": 0.213, "150 K": 0.345, "200 K": 0.457, "250 K": 0.548, "300 K": 0.619, "400 K": 0.719, "500 K": 0.779, "600 K": 0.818}, "vibrational_entropy_at_300_k_j_per_k_and_mole_of_atoms": 15.4, "zero_point_energy_mev_per_atom": 85.7}, "vibrations": {"method": "Our sums over the same harmonic r²SCAN+rVV10 modes and Allen–Feldman diffusivities of our DFT code, with the cells pooled. A participation ratio is 1 where all atoms share a mode's energy equally.", "known_error": "They weren't checked against measurements. In four cells of various glasses, VASP's wavenumbers agreed within about 5 cm⁻¹ (root mean square). So small a cell describes the lowest band poorly, and overstates a localised mode's participation ratio.", "columns": ["per cent of the modes", "their mean diffusivity in mm²/s", "per cent of the conductivity at 300 K", "their mean participation ratio at Γ", "per cent of the infrared intensity at Γ, by the Born charges of every cell"], "by_wavenumber_per_cm": {"0 to 100": [4.6, 0.862, 14.0, 0.3, 0.5], "100 to 200": [13.9, 0.532, 25.5, 0.39, 2.4], "200 to 300": [15.7, 0.459, 23.0, 0.45, 7.2], "300 to 400": [13.6, 0.383, 15.0, 0.44, 10.2], "400 to 500": [10.7, 0.327, 8.7, 0.38, 10.1], "500 to 600": [10.5, 0.259, 5.7, 0.33, 13.8], "600 to 700": [9.7, 0.229, 3.8, 0.29, 18.4], "700 to 800": [7.6, 0.202, 2.1, 0.2, 16.1], "800 to 900": [7.2, 0.201, 1.5, 0.15, 12.1], "900 to 1000": [5.1, 0.144, 0.6, 0.09, 6.5], "1000 to 1100": [1.4, 0.089, 0.1, 0.04, 2.5], "1100 to 1200": [0.1, 0.032, 0.0, 0.02, 0.1]}}, "dielectric_response": {"method": "Perturbation theory in r²SCAN+rVV10 by our DFT code, on a shifted 2×2×2 mesh, with the ions' part from the harmonic modes at Γ. One soft mode can dominate that part in a cell, so these are medians over every cell.", "known_error": "These weren't themselves checked against measurements. In 356 oxide cells both constants were a median 2% above those of a method in VASP, whose static constant erred by about 25% against measured oxides. That one was 1.6 to 1.8 times too high for five of nine films with much La or Zr, and only 0.4 to 0.6 of the four highest measured constants, those of Nb₂O₅, SrTa₂O₆, LaLuO₃ and a bismuth borate.", "electronic_dielectric_constant": 2.95, "static_dielectric_constant": 8.87, "mean_born_charges_e": {"Al": 2.84, "Ge": 3.38, "O": -1.8}}, "run_times": ["r²SCAN+rVV10 relaxation, perturbation theory with a field and Allen–Feldman sums in our DFT code, 6 runs (100 to 103 atoms): 386 to 479 s each on 16 vCPUs (AMD EPYC)."]}